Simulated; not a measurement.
{"formula": "Ba2SrZn", "space_group": "P4/mmm", "property": "magnetic ground state among collinear orders", "method": {"name": "r²SCAN", "program": "dft", "known_error": "On metals with no moment on V to Ni or in an f shell in our tests, it told rightly whether a magnet has a net moment or is an antiferromagnet in 4 of 7, gave moments to 7 of 18 that have no magnetic order, and made weak magnets' moments several times too large. Its competing phases and elements may have used any of our builds. Put on one zero, their energies agreed within 0.13 meV per atom in nine of ten, but about one magnetic run in fifty ended in another state."}, "notes": ["The moments are spins alone, and a site's is that within a sphere whose radius is about 0.4 of its atom's shortest bond.", "r²SCAN can give a metal moments that are too large, or that the real one lacks, and can choose the wrong order."], "caution": "Some of these results are doubtful; see the notes after them.", "values": {"magnetic_order": "ferromagnetic", "kind_of_order_is_decided_in_this_method": false, "net_moment_μB_per_formula_unit": 0.54, "magnetisation_T": 0.033, "site_moments_μB": {"Ba": 0.03, "Sr": 0.06, "Zn": 0.12}, "spin_polarisation_at_fermi_level_percent": -21, "list_of_orders": [{"order": "parallel spins", "energy_meV_per_magnetic_atom": 0}, {"order": "no moments", "energy_meV_per_magnetic_atom": 39}]}, "structure": {"cell": {"a": 4.18, "c": 10.844}, "sites": [["Ba", "2g", 0, 0, 0.3245], ["Sr", "1c", 0.5, 0.5, 0], ["Zn", "1d", 0.5, 0.5, 0.5]], "relaxed_in": "r²SCAN", "starting_structure": "a calculated one from the Alexandria database"}, "ground_state": {"method": "r²SCAN", "program": "dft", "energy_above_hull_meV_per_atom": 9}, "notes_on_the_results": {"notes": ["By their coarse meshes of k-points, the list's energies can be several meV off.", "The polarisation is averaged over about 0.1 eV, and is negative since it favours the minority spin.", "The magnetic order is undecided, since no order with opposed spins was tried. The values are for parallel spins.", "This is the lowest state found from two collinear starts. The list's distances and energies, per Zn, are from rougher runs with fewer k-points, on the structure relaxed from parallel spins. With the two compared states relaxed and with the full k-points, the best other state lies 17.4 meV per Zn higher. Most of the moment lies outside the spheres of the atoms that count as magnetic, so these energies aren't couplings between those atoms' spins."]}}